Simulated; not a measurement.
{"conductor": "Hf (hcp)", "boundary": "(22-43)[1-100] symmetric tilt boundary", "disorientation_deg": 51, "series": ["The resistance of grain boundaries in Hf (hcp): symmetric tilt about [1-100]", "The resistance of grain boundaries in Hf (hcp): twins by 180° about the boundary's normal", "The resistance of the (22-43)[1-100] symmetric tilt boundary in hcp conductors"], "method": "Landauer transmission at zero bias between two semi-infinite perfect crystals, from plane-wave PAW DFT in our DFT code, in r²SCAN, PBEsol, LAK (the meta-GGA of Lebeda, Aschebrock and Kümmel) and PBEsol+SOC (with spin–orbit coupling), all on one structure. The junction's potential comes from a slab of 152 atoms, with about 15 Å or more of each crystal, k-points that span 38 Å or more, a Gaussian smearing of 0.1 eV and no search for lower electronic states. Each crystal's potential comes from a bulk run of its own. The plane waves fade out smoothly around 330 eV in r²SCAN, 300 eV in PBEsol, 570 eV in LAK and 300 eV in PBEsol+SOC. The conductance per area, G, is averaged over the electrons' energies at 300 K, with the atoms at rest, and is summed over 547 inequivalent k-points in r²SCAN, which the program refined. With G₁ and G₂ the perfect crystals' ballistic conductances, the specific resistance is 1/G − (1/G₁ + 1/G₂)/2, a formula that takes the arriving electrons' directions to be randomised. 1 fΩ m² is 10⁻¹⁵ Ω m². In r²SCAN, PBEsol, LAK and PBEsol+SOC we left out the program's second self-consistent run, at 300 K and on refined k-points.", "structure_found_by": "The clean boundary is flat, ordered and at 0 K. 10,738 trials on interatomic potentials, ranked by the learned potential PET-MAD, proposed its forms. r²SCAN relaxed the best in a periodic bicrystal, whose boundaries are about 12 Å apart, and this is the lowest that ended soundly, or the simplest that ties with it. It was then set between two perfect crystals at r²SCAN's lattice, which were held at the offset of that bicrystal's grains, and r²SCAN relaxed the 25 Å between them again, in a slab with about 7 Å or more of each.", "tests": "On 15 ordered grain boundaries in 11 conductors, 25 Å of each crystal in the slab changed the resistance by at most 0.5%. Relaxing a region about 10 Å thicker around each of those boundaries changed its resistance by at most 2%. As a second code, SIESTA with TBtrans repeated 200 of our smaller ordered boundaries in PBEsol, on the same structures and by the same formula. Of those, 95 had a guest, and 183 were drawn at random. It gave no result on 2 more. Our DFT code's whole resistance differed from SIESTA's by a median 1.3%, and by at most 20%.", "lab_check": "This method missed its lab check. As a share of what measured polycrystals show for each boundary crossed, which is itself uncertain by up to twofold, the median resistance of clean coincidence boundaries was about 90% in Al, 20% in Cu and 20% in Ni. Against less certain measurements it was about 50% in Au and 80% in Mo. Aluminium's coherent twin resisted 9 times as much as in its one measurement, in each of two programs. Earlier studies by this method missed too, as real boundaries in bulk metals resisted more than the calculated ones.", "results": {"r²SCAN": {"specific_resistance_fOhm_m2": 2.67, "conductance_per_fOhm_m2": 0.2178, "perfect_crystal's_ballistic_conductance_per_fOhm_m2": 0.521, "percent_of_channels_reflected": 58.2, "program's_estimate_of_the_k_sum's_error_in_the_conductance_percent": 1.0}, "PBEsol": {"specific_resistance_fOhm_m2": 2.39, "conductance_per_fOhm_m2": 0.2343, "perfect_crystal's_ballistic_conductance_per_fOhm_m2": 0.534, "percent_of_channels_reflected": 56.1, "program's_estimate_of_the_k_sum's_error_in_the_conductance_percent": 0.8}, "LAK": {"specific_resistance_fOhm_m2": 2.93, "conductance_per_fOhm_m2": 0.2046, "perfect_crystal's_ballistic_conductance_per_fOhm_m2": 0.512, "percent_of_channels_reflected": 60.0, "program's_estimate_of_the_k_sum's_error_in_the_conductance_percent": 0.8}, "PBEsol+SOC": {"specific_resistance_fOhm_m2": 2.34, "conductance_per_fOhm_m2": 0.2346, "perfect_crystal's_ballistic_conductance_per_fOhm_m2": 0.521, "percent_of_channels_reflected": 55.0, "program's_estimate_of_the_k_sum's_error_in_the_conductance_percent": 0.9}}, "range_across_methods_as_percent_of_their_mean": 22.8, "resistivity_that_one_such_boundary_across_a_line_every_10_nm_would_add_uOhm_cm": {"r²SCAN": 26.7, "PBEsol": 23.9, "LAK": 29.3, "PBEsol+SOC": 23.4}, "copper_calculated_likewise": {"boundary": "Σ5 (210)[001] symmetric tilt boundary", "specific_resistance_fOhm_m2": {"r²SCAN": 0.142, "PBEsol": 0.14, "LAK": 0.146}, "this_boundary's_over_that": {"r²SCAN": 19, "PBEsol": 17, "LAK": 20}}, "the_boundary": {"about": "In r²SCAN, for the clean boundary in the periodic bicrystal. A bond joins atoms within 3.84 Å. An atom is disturbed if its neighbours lie, as a root mean square, over a tenth of the shortest bond from their places in either grain.", "lattice_constants_A": [3.198, 3.198, 5.047], "energy_J_m2": 0.876, "excess_volume_A3_per_A2": 0.16, "repeat's_area_A2": 61.9, "the_boundary's_plane_is": "a glide plane", "disturbed_atoms_per_nm2": 25.8, "net_bonds_missing_per_nm2": 1.6, "shortest_distances_A": {"bicrystal": {"Hf–Hf": 2.84}, "bulk": {"Hf–Hf": 3.13}}}, "its_electrons": {"method": "r²SCAN", "percent_reflected_at_0.15_eV_below_the_Fermi_level_at_it_and_0.15_eV_above": [56, 58, 61]}, "structure": {"repeat_in_the_plane_A": [[5.54, 0.0, 0.0], [-2.77, 11.1753, 0.0]], "lower_crystal": {"fills_the_heights_below_A": 0.078, "vectors_A": [[5.54, 0.0, 0.0], [2.77, 11.1753, 0.0], [-2.77, -5.2444, 0.7222]], "atoms_A": [["Hf", -2.308, 1.826, 7.12], ["Hf", -0.462, 4.105, 6.036]]}, "atoms_between_A": [["Hf", 5.079, 1.351, 0.258], ["Hf", 0.461, 4.314, 0.611], ["Hf", -0.459, 7.28, 0.975], ["Hf", 0.455, 10.248, 1.343], ["Hf", 2.317, 2.039, 1.704], ["Hf", 3.227, 5.005, 2.059], ["Hf", 2.317, 7.981, 2.428], ["Hf", -2.311, 10.953, 2.798], ["Hf", -0.454, 2.736, 3.165], ["Hf", 0.467, 5.689, 3.504], ["Hf", -0.467, 8.669, 3.875], ["Hf", 3.236, 0.462, 4.236], ["Hf", 2.31, 3.415, 4.6], ["Hf", 3.245, 6.36, 4.934], ["Hf", 2.302, 9.352, 5.312], ["Hf", 0.454, 1.133, 5.704], ["Hf", -0.43, 4.089, 6.063], ["Hf", 0.475, 7.024, 6.358], ["Hf", -0.446, 10.066, 6.731], ["Hf", 3.212, 1.871, 7.143], ["Hf", 2.336, 4.783, 7.533], ["Hf", 3.282, 7.728, 7.752], ["Hf", 2.276, 10.817, 8.234], ["Hf", 0.459, 2.538, 8.693], ["Hf", -0.482, 5.451, 8.961], ["Hf", 0.559, 8.4, 9.103], ["Hf", 2.314, 0.249, 9.562], ["Hf", 3.171, 3.066, 10.236], ["Hf", 2.378, 6.059, 10.349], ["Hf", 3.222, 9.025, 10.458], ["Hf", 0.125, 1.329, 11.52], ["Hf", -0.376, 7.293, 11.781], ["Hf", 0.375, 4.315, 11.772], ["Hf", 0.891, 10.075, 11.814], ["Hf", -1.879, 10.075, 13.054], ["Hf", 3.145, 4.315, 13.096], ["Hf", 2.394, 7.293, 13.087], ["Hf", 2.895, 1.329, 13.348], ["Hf", 0.452, 9.025, 14.41], ["Hf", -0.392, 6.059, 14.519], ["Hf", 0.401, 3.066, 14.632], ["Hf", 5.084, 0.249, 15.306], ["Hf", 3.329, 8.4, 15.764], ["Hf", 2.288, 5.451, 15.907], ["Hf", 3.229, 2.538, 16.174], ["Hf", -0.494, 10.817, 16.634], ["Hf", 0.512, 7.728, 17.115], ["Hf", -0.434, 4.783, 17.335], ["Hf", 0.442, 1.871, 17.725], ["Hf", 2.324, 10.066, 18.137], ["Hf", 3.245, 7.024, 18.51], ["Hf", 2.34, 4.089, 18.805], ["Hf", 3.224, 1.133, 19.164], ["Hf", -0.468, 9.352, 19.556], ["Hf", 0.475, 6.36, 19.934], ["Hf", -0.46, 3.415, 20.268], ["Hf", 0.466, 0.462, 20.631], ["Hf", 2.303, 8.669, 20.993], ["Hf", 3.237, 5.689, 21.364], ["Hf", 2.316, 2.736, 21.703], ["Hf", 0.459, 10.953, 22.07], ["Hf", -0.453, 7.981, 22.44], ["Hf", 0.457, 5.005, 22.809], ["Hf", -0.453, 2.039, 23.164], ["Hf", -2.315, 10.248, 23.525], ["Hf", 2.311, 7.28, 23.893], ["Hf", 3.231, 4.314, 24.257], ["Hf", 2.309, 1.351, 24.609]], "upper_crystal": {"fills_the_heights_above_A": 24.789, "vectors_A": [[-5.54, 0.0, 0.0], [-2.77, -11.1753, 0.0], [2.77, 5.2444, 0.7222]], "atoms_A": [["Hf", 5.078, 9.349, 19.554], ["Hf", 3.232, 7.07, 18.47]]}}, "run_times": ["r²SCAN relaxation between two leads, in our DFT code (106 atoms): 307 s on 32 vCPUs (AMD EPYC).", "r²SCAN transmission in our DFT code (152 atoms): 2,813 s on 32 vCPUs (Intel Xeon).", "PBEsol transmission in our DFT code (152 atoms): 8,532 s on 32 vCPUs (Intel Xeon).", "LAK transmission in our DFT code (152 atoms): 6,327 s on 32 vCPUs (Intel Xeon).", "PBEsol+SOC transmission in our DFT code (152 atoms): 1,450 s on one H100."]}